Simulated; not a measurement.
{"material": "amorphous Sc₀.₆Ti₀.₄O₁.₇ on Si", "family": "amorphous insulators on silicon, germanium and other cubic channels", "design": {"channel": "Si", "host": "Sc", "guest": "Ti", "share": 0.4, "nitrogen": 0}, "what": "one periodic stack of amorphous Sc₀.₆Ti₀.₄O₁.₇ and Si(001), with two interfaces", "formula": "Sc26Ti17O89Si88", "method": "A stack is periodic, with two abrupt interfaces on Si(001), and has no native oxide, interlayer, hydrogen or fixed charge. The insulator has just enough extra anions to take the electrons of the faces' cut bonds. The insulator was melted and quenched between the faces by the learned potential PET-MAD, with every mass set to 25 u, under restraints that keep the channel whole, its back bonds free of anions, the anions apart and the film unpolarised. Then r²SCAN relaxed it for up to about eight steps at one k-point, with the channel's inner planes held, and lined up the two sides by the potentials at their atoms. The insulator's edges are medians over 6 cells of the glass alone, which PET-MAD quenched and r²SCAN relaxed. They are from PBE0 with 1/ε∞ of exact exchange, in one snapshot of PET-MAD's zero-point and 300 K vibrations. The channel's edges are HSE06's at r²SCAN's lattice, with the valence edge raised as spin–orbit coupling raises r²SCAN's. The code is our DFT code, but for the channel's lattice and spin–orbit shift and the glass's ε∞, which are VASP's.", "check_against_measurements": {"summary": "This method failed its check, against internal photoemission from one group on 12 channels and photoemission from seven groups on silicon. Between channels, a change in the insulator's conduction edge over the channel's valence edge was 0.68 eV off (root mean square), where 0.5 was allowed and predicting no change gives 0.70. A change of insulator was 0.69 eV off for electrons, against 0.64, and 0.87 for holes, against 0.92. Without silica, both were about twice as far off as predicting no change. Against internal photoemission, the conduction edges of insulators other than silica lay 0.5 eV too low on silicon, on average, and 0.5 eV too high on germanium. Barriers for holes were 0.7 eV too high on average, and Al₂O₃'s and HfO₂'s on silicon 0.9 to 2.3 eV too high. Nine of the alloy channels weren't compared, SiGe among them. The channel's gap, which the barrier for electrons subtracts, is unchecked, as are the density, the permittivity and the bonds.", "properties": {}}, "caveats": ["The potential feels no long-range field, and it sets where the ions near the interface end up, and so the interface's dipole. Melting eight pairs again in r²SCAN moved their mean barriers by up to 0.7 eV, and the standard errors leave that out.", "A stack has a gap if r²SCAN gives it over 0.3 eV at its one k-point. The others are averaged in, and the mean is unsound if they are the majority.", "By our own rule, a cell is partly crystallised if its cations' strongest Bragg peak is over half a perfect crystal's. Glassy ones have 0.15 to 0.4 of it, and some lie between.", "The hybrid's gaps of these glasses can miss those of real films by about 2 eV either way. Silica's is 9.9 eV against a measured 8.9 (Afanas'ev and Stesmans, 2000)."], "against_photoemission": "This very pair wasn't compared. In the check's Sc₂O₃ on Si, the insulator's conduction edge over the channel's valence edge is 0.33 eV below one group's measured value, and the barrier for holes is 0.51 eV above what follows from that group's gap of the insulator. This design may miss by another amount.", "this_stack": {"electron_barrier_ev": 0.276, "hole_barrier_ev": 3.84, "r2scan_gap_at_one_k_point_ev": 0.119}, "mean_of_all_stacks": {"electron_barrier_ev": 0.532, "hole_barrier_ev": 3.584, "percent_with_a_gap": 70.0}, "partly_crystallised": false, "strongest_bragg_peak_of_the_cations": 0.209, "mean_atom_of_the_channel_faces": {"bonds_to_insulator_anions": 2.0, "bonds_to_insulator_cations": 0.0, "bonds_along_the_face": 0.0, "share_with_under_four_bonds": 0.0}, "largest_force_left_ev_angstrom": 0.118, "quench_ps": 14.4, "structure_from_learned_potential": {"lattice_angstrom": [[10.88, 0.0, 0.0], [0.0, 10.88, 0.0], [0.0, 0.0, 29.63]], "sites_fractional": [["Si", 0.0218, 0.0165, 0.4599], ["Si", 0.2245, 0.2257, 0.4629], ["Si", 0.9914, 0.4772, 0.461], ["Si", 0.27, 0.7772, 0.4581], ["Si", 0.4799, 0.9825, 0.4632], ["Si", 0.759, 0.295, 0.4693], ["Si", 0.5169, 0.5202, 0.4597], ["Si", 0.725, 0.7308, 0.4663], ["Si", 0.1253, 0.3692, 0.4136], ["Si", 0.3763, 0.1273, 0.4166], ["Si", 0.1286, 0.8821, 0.4114], ["Si", 0.3749, 0.6285, 0.4142], ["Si", 0.6271, 0.3823, 0.4134], ["Si", 0.8661, 0.1311, 0.4216], ["Si", 0.6245, 0.8748, 0.4172], ["Si", 0.8792, 0.6295, 0.4192], ["Si", 0.9942, 0.2459, 0.3692], ["Si", 0.2552, 0.0052, 0.3669], ["Si", 0.9999, 0.7516, 0.3692], ["Si", 0.2508, 0.499, 0.3688], ["Si", 0.5011, 0.252, 0.3693], ["Si", 0.751, 0.002, 0.3712], ["Si", 0.5019, 0.7513, 0.3681], ["Si", 0.7552, 0.5062, 0.3686], ["Si", 0.125, 0.125, 0.3213], ["Si", 0.375, 0.375, 0.3213], ["Si", 0.125, 0.625, 0.3213], ["Si", 0.375, 0.875, 0.3213], ["Si", 0.625, 0.125, 0.3213], ["Si", 0.875, 0.375, 0.3213], ["Si", 0.625, 0.625, 0.3213], ["Si", 0.875, 0.875, 0.3213], ["Si", 0.0, 0.0, 0.2754], ["Si", 0.25, 0.25, 0.2754], ["Si", 0.0, 0.5, 0.2754], ["Si", 0.25, 0.75, 0.2754], ["Si", 0.5, 0.0, 0.2754], ["Si", 0.75, 0.25, 0.2754], ["Si", 0.5, 0.5, 0.2754], ["Si", 0.75, 0.75, 0.2754], ["Si", 0.125, 0.375, 0.2295], ["Si", 0.375, 0.125, 0.2295], ["Si", 0.125, 0.875, 0.2295], ["Si", 0.375, 0.625, 0.2295], ["Si", 0.625, 0.375, 0.2295], ["Si", 0.875, 0.125, 0.2295], ["Si", 0.625, 0.875, 0.2295], ["Si", 0.875, 0.625, 0.2295], ["Si", 0.0, 0.25, 0.1836], ["Si", 0.25, 0.0, 0.1836], ["Si", 0.0, 0.75, 0.1836], ["Si", 0.25, 0.5, 0.1836], ["Si", 0.5, 0.25, 0.1836], ["Si", 0.75, 0.0, 0.1836], ["Si", 0.5, 0.75, 0.1836], ["Si", 0.75, 0.5, 0.1836], ["Si", 0.125, 0.125, 0.1377], ["Si", 0.375, 0.375, 0.1377], ["Si", 0.125, 0.625, 0.1377], ["Si", 0.375, 0.875, 0.1377], ["Si", 0.625, 0.125, 0.1377], ["Si", 0.875, 0.375, 0.1377], ["Si", 0.625, 0.625, 0.1377], ["Si", 0.875, 0.875, 0.1377], ["Si", 0.9994, 0.9999, 0.0911], ["Si", 0.2474, 0.2527, 0.09], ["Si", 0.0036, 0.4988, 0.0904], ["Si", 0.2513, 0.7486, 0.0908], ["Si", 0.5025, 0.9983, 0.0904], ["Si", 0.7482, 0.2536, 0.0951], ["Si", 0.4967, 0.5045, 0.091], ["Si", 0.7495, 0.753, 0.0892], ["Si", 0.1284, 0.3773, 0.0401], ["Si", 0.3754, 0.1272, 0.0463], ["Si", 0.1256, 0.8743, 0.0455], ["Si", 0.3786, 0.6285, 0.0415], ["Si", 0.6294, 0.3808, 0.0497], ["Si", 0.8712, 0.1331, 0.0496], ["Si", 0.6294, 0.8791, 0.0399], ["Si", 0.8809, 0.6286, 0.0454], ["Si", 0.9667, 0.2741, 0.001], ["Si", 0.2673, 0.9843, 0.0013], ["Si", 0.024, 0.7306, 0.9978], ["Si", 0.2365, 0.5251, 0.9929], ["Si", 0.5209, 0.2423, 0.0054], ["Si", 0.7317, 0.0414, 0.9993], ["Si", 0.4797, 0.7773, 0.9939], ["Si", 0.7676, 0.4881, 0.0023], ["O", 0.1213, 0.0569, 0.6683], ["O", 0.3393, 0.9808, 0.6224], ["O", 0.9379, 0.2261, 0.636], ["O", 0.2855, 0.4942, 0.9403], ["Sc", 0.4315, 0.7674, 0.8802], ["O", 0.2493, 0.4757, 0.5849], ["O", 0.5304, 0.6285, 0.5747], ["O", 0.9297, 0.7923, 0.8121], ["O", 0.9588, 0.793, 0.7076], ["O", 0.8649, 0.973, 0.8676], ["O", 0.1493, 0.9043, 0.7801], ["Ti", 0.7471, 0.3582, 0.7665], ["Sc", 0.486, 0.5224, 0.8037], ["O", 0.7303, 0.8044, 0.9016], ["Sc", 0.6139, 0.4535, 0.5509], ["O", 0.1928, 0.2434, 0.6046], ["Sc", 0.1398, 0.4406, 0.6438], ["Ti", 0.6679, 0.7378, 0.5721], ["O", 0.7042, 0.8077, 0.7133], ["Sc", 0.8505, 0.3815, 0.6663], ["O", 0.56, 0.8171, 0.8373], ["Sc", 0.9111, 0.5819, 0.8138], ["O", 0.1771, 0.2904, 0.6912], ["O", 0.0954, 0.8754, 0.8649], ["Sc", 0.1956, 0.5304, 0.8796], ["O", 0.6175, 0.1358, 0.9888], ["O", 0.9288, 0.9812, 0.7516], ["O", 0.8877, 0.0544, 0.5781], ["O", 0.4742, 0.4121, 0.5988], ["O", 0.3792, 0.8375, 0.758], ["O", 0.0928, 0.9155, 0.5961], ["O", 0.7299, 0.9269, 0.7907], ["O", 0.6934, 0.3054, 0.5183], ["O", 0.4355, 0.2538, 0.6869], ["O", 0.2198, 0.7248, 0.5047], ["O", 0.6228, 0.0905, 0.6176], ["O", 0.0464, 0.1178, 0.8728], ["Sc", 0.2837, 0.2907, 0.8251], ["Ti", 0.4114, 0.581, 0.6172], ["O", 0.7009, 0.4273, 0.7121], ["O", 0.8518, 0.2472, 0.8765], ["Ti", 0.9888, 0.6208, 0.707], ["O", 0.9679, 0.4578, 0.6123], ["O", 0.2254, 0.8157, 0.6854], ["Sc", 0.1963, 0.012, 0.8916], ["O", 0.5122, 0.7338, 0.9422], ["O", 0.1276, 0.6266, 0.9821], ["O", 0.8681, 0.3833, 0.9874], ["O", 0.6273, 0.6171, 0.4791], ["Ti", 0.6965, 0.9207, 0.8556], ["Ti", 0.3155, 0.3184, 0.5684], ["O", 0.0058, 0.4417, 0.7081], ["O", 0.8374, 0.5877, 0.6692], ["O", 0.9985, 0.6957, 0.5702], ["O", 0.1177, 0.3647, 0.8628], ["Ti", 0.9876, 0.2796, 0.8398], ["Sc", 0.9247, 0.7836, 0.8882], ["Sc", 0.7809, 0.0869, 0.7333], ["Sc", 0.444, 0.4082, 0.9082], ["Sc", 0.3692, 0.6758, 0.7163], ["Sc", 0.9995, 0.9943, 0.8176], ["Ti", 0.895, 0.6067, 0.6072], ["O", 0.9681, 0.782, 0.9515], ["O", 0.3694, 0.8786, 0.9878], ["O", 0.9057, 0.3955, 0.8004], ["Sc", 0.1542, 0.6141, 0.548], ["O", 0.3437, 0.4537, 0.8511], ["O", 0.6522, 0.4477, 0.802], ["O", 0.5732, 0.8603, 0.5992], ["O", 0.9762, 0.9324, 0.501], ["O", 0.1225, 0.1209, 0.4783], ["Sc", 0.5653, 0.8585, 0.7653], ["O", 0.4768, 0.0334, 0.7966], ["O", 0.0796, 0.642, 0.77], ["O", 0.2756, 0.6968, 0.8483], ["O", 0.811, 0.6076, 0.871], ["O", 0.2965, 0.7088, 0.6017], ["Sc", 0.9315, 0.8706, 0.5598], ["Sc", 0.5449, 0.2642, 0.6326], ["Sc", 0.0568, 0.1056, 0.6071], ["O", 0.0792, 0.6233, 0.6585], ["O", 0.6718, 0.2072, 0.7689], ["O", 0.3775, 0.9466, 0.8875], ["Sc", 0.6696, 0.9213, 0.6564], ["O", 0.0203, 0.1785, 0.7904], ["Ti", 0.0525, 0.2949, 0.7368], ["O", 0.3453, 0.5448, 0.7594], ["O", 0.7542, 0.5725, 0.5749], ["O", 0.4751, 0.3257, 0.9641], ["O", 0.5205, 0.0274, 0.5127], ["Ti", 0.8451, 0.8165, 0.7555], ["O", 0.0645, 0.512, 0.5058], ["O", 0.7502, 0.7872, 0.5184], ["O", 0.7199, 0.3109, 0.6231], ["O", 0.706, 0.552, 0.9576], ["O", 0.8087, 0.0383, 0.6673], ["O", 0.8735, 0.2535, 0.7237], ["Ti", 0.1307, 0.7437, 0.817], ["O", 0.7952, 0.7902, 0.6102], ["Ti", 0.3097, 0.9828, 0.7772], ["O", 0.8818, 0.3807, 0.4738], ["Ti", 0.7981, 0.1456, 0.6173], ["O", 0.614, 0.0512, 0.8761], ["Sc", 0.6709, 0.6163, 0.7089], ["O", 0.5966, 0.0185, 0.7141], ["O", 0.31, 0.0805, 0.7301], ["Sc", 0.4875, 0.0169, 0.5775], ["O", 0.42, 0.3112, 0.778], ["O", 0.2753, 0.278, 0.5116], ["O", 0.2059, 0.0362, 0.956], ["O", 0.5368, 0.571, 0.8776], ["O", 0.3062, 0.5124, 0.6713], ["Sc", 0.0866, 0.9245, 0.7122], ["Sc", 0.2872, 0.1437, 0.6604], ["O", 0.4204, 0.2353, 0.8763], ["Ti", 0.4542, 0.0783, 0.8588], ["O", 0.8055, 0.0309, 0.9522], ["Sc", 0.5014, 0.1633, 0.7445], ["O", 0.8286, 0.637, 0.7558], ["O", 0.5051, 0.6412, 0.6665], ["O", 0.4745, 0.4551, 0.5062], ["O", 0.991, 0.1989, 0.9549], ["O", 0.1736, 0.3539, 0.7729], ["O", 0.3745, 0.8781, 0.4725], ["O", 0.0488, 0.6351, 0.8602], ["Ti", 0.677, 0.6381, 0.9058], ["O", 0.5472, 0.6636, 0.7575], ["Sc", 0.3177, 0.3876, 0.726], ["O", 0.4152, 0.1907, 0.5919], ["Ti", 0.2318, 0.8515, 0.6252], ["Ti", 0.9007, 0.1191, 0.9106], ["O", 0.2713, 0.0921, 0.8304]]}, "structure_after_r2scan": {"lattice_angstrom": [[10.88, 0.0, 0.0], [0.0, 10.88, 0.0], [0.0, 0.0, 29.63]], "sites_fractional": [["Si", 0.0165, 0.0132, 0.4576], ["Si", 0.2195, 0.2199, 0.4607], ["Si", 0.9884, 0.4723, 0.4587], ["Si", 0.2651, 0.7759, 0.457], ["Si", 0.4766, 0.9778, 0.4617], ["Si", 0.7559, 0.2922, 0.4659], ["Si", 0.5133, 0.5189, 0.4562], ["Si", 0.7215, 0.726, 0.4641], ["Si", 0.1236, 0.3662, 0.4124], ["Si", 0.3752, 0.1251, 0.4164], ["Si", 0.1258, 0.8806, 0.4104], ["Si", 0.3698, 0.6283, 0.4135], ["Si", 0.6249, 0.3813, 0.4115], ["Si", 0.862, 0.1293, 0.4209], ["Si", 0.6225, 0.8725, 0.4166], ["Si", 0.8783, 0.6279, 0.4189], ["Si", 0.9921, 0.2433, 0.3685], ["Si", 0.2538, 0.0036, 0.3665], ["Si", 0.9985, 0.7499, 0.3684], ["Si", 0.2489, 0.4972, 0.368], ["Si", 0.4993, 0.2501, 0.3684], ["Si", 0.7492, 0.0002, 0.3703], ["Si", 0.4997, 0.7495, 0.3675], ["Si", 0.7544, 0.5057, 0.3679], ["Si", 0.125, 0.125, 0.3213], ["Si", 0.375, 0.375, 0.3213], ["Si", 0.125, 0.625, 0.3213], ["Si", 0.375, 0.875, 0.3213], ["Si", 0.625, 0.125, 0.3213], ["Si", 0.875, 0.375, 0.3213], ["Si", 0.625, 0.625, 0.3213], ["Si", 0.875, 0.875, 0.3213], ["Si", 0.0, 0.0, 0.2754], ["Si", 0.25, 0.25, 0.2754], ["Si", 0.0, 0.5, 0.2754], ["Si", 0.25, 0.75, 0.2754], ["Si", 0.5, 0.0, 0.2754], ["Si", 0.75, 0.25, 0.2754], ["Si", 0.5, 0.5, 0.2754], ["Si", 0.75, 0.75, 0.2754], ["Si", 0.125, 0.375, 0.2295], ["Si", 0.375, 0.125, 0.2295], ["Si", 0.125, 0.875, 0.2295], ["Si", 0.375, 0.625, 0.2295], ["Si", 0.625, 0.375, 0.2295], ["Si", 0.875, 0.125, 0.2295], ["Si", 0.625, 0.875, 0.2295], ["Si", 0.875, 0.625, 0.2295], ["Si", 0.0, 0.25, 0.1836], ["Si", 0.25, 0.0, 0.1836], ["Si", 0.0, 0.75, 0.1836], ["Si", 0.25, 0.5, 0.1836], ["Si", 0.5, 0.25, 0.1836], ["Si", 0.75, 0.0, 0.1836], ["Si", 0.5, 0.75, 0.1836], ["Si", 0.75, 0.5, 0.1836], ["Si", 0.125, 0.125, 0.1377], ["Si", 0.375, 0.375, 0.1377], ["Si", 0.125, 0.625, 0.1377], ["Si", 0.375, 0.875, 0.1377], ["Si", 0.625, 0.125, 0.1377], ["Si", 0.875, 0.375, 0.1377], ["Si", 0.625, 0.625, 0.1377], ["Si", 0.875, 0.875, 0.1377], ["Si", 0.0009, 0.9983, 0.0909], ["Si", 0.2487, 0.2504, 0.0895], ["Si", 0.004, 0.4972, 0.0901], ["Si", 0.2514, 0.747, 0.0904], ["Si", 0.5022, 0.9975, 0.0902], ["Si", 0.7491, 0.2522, 0.0947], ["Si", 0.498, 0.5029, 0.0908], ["Si", 0.7505, 0.7513, 0.0892], ["Si", 0.1267, 0.3729, 0.0392], ["Si", 0.3753, 0.124, 0.0448], ["Si", 0.1248, 0.8711, 0.0444], ["Si", 0.3776, 0.6243, 0.0406], ["Si", 0.6287, 0.3778, 0.0489], ["Si", 0.8713, 0.1292, 0.0492], ["Si", 0.6284, 0.8761, 0.0398], ["Si", 0.8805, 0.6258, 0.0447], ["Si", 0.9642, 0.2699, 0.0004], ["Si", 0.2675, 0.9788, 0.0005], ["Si", 0.0241, 0.7261, 0.9971], ["Si", 0.2336, 0.5208, 0.9928], ["Si", 0.5233, 0.2372, 0.0047], ["Si", 0.7307, 0.037, 0.9998], ["Si", 0.4782, 0.7738, 0.9944], ["Si", 0.7689, 0.4829, 0.0024], ["O", 0.1126, 0.0349, 0.6634], ["O", 0.3314, 0.9643, 0.6211], ["O", 0.9286, 0.2092, 0.6343], ["O", 0.281, 0.484, 0.9396], ["Sc", 0.4224, 0.757, 0.8824], ["O", 0.2406, 0.4653, 0.5839], ["O", 0.5205, 0.6163, 0.575], ["O", 0.9239, 0.7782, 0.8105], ["O", 0.9504, 0.7784, 0.7065], ["O", 0.8577, 0.9609, 0.8654], ["O", 0.1401, 0.8894, 0.7782], ["Ti", 0.7307, 0.3442, 0.7667], ["Sc", 0.4755, 0.5264, 0.8061], ["O", 0.7253, 0.7956, 0.9015], ["Sc", 0.6033, 0.443, 0.5465], ["O", 0.1808, 0.2338, 0.6037], ["Sc", 0.1287, 0.4228, 0.642], ["Ti", 0.6622, 0.7254, 0.5703], ["O", 0.6964, 0.793, 0.7117], ["Sc", 0.8401, 0.3661, 0.6656], ["O", 0.5506, 0.803, 0.8381], ["Sc", 0.9022, 0.5698, 0.8135], ["O", 0.1641, 0.2703, 0.6908], ["O", 0.089, 0.8633, 0.8632], ["Sc", 0.188, 0.5172, 0.8795], ["O", 0.6205, 0.1334, 0.9864], ["O", 0.92, 0.9678, 0.7503], ["O", 0.876, 0.0381, 0.5768], ["O", 0.4637, 0.3972, 0.5956], ["O", 0.369, 0.8196, 0.7561], ["O", 0.0857, 0.9024, 0.5911], ["O", 0.7212, 0.9083, 0.79], ["O", 0.6875, 0.3009, 0.5149], ["O", 0.4239, 0.2366, 0.6848], ["O", 0.21, 0.7234, 0.5033], ["O", 0.6119, 0.076, 0.616], ["O", 0.0384, 0.1059, 0.872], ["Sc", 0.2705, 0.2744, 0.8246], ["Ti", 0.4004, 0.5675, 0.6152], ["O", 0.6927, 0.4146, 0.712], ["O", 0.8412, 0.2329, 0.8761], ["Ti", 0.9775, 0.6063, 0.7045], ["O", 0.9554, 0.4398, 0.6107], ["O", 0.2113, 0.7978, 0.6833], ["Sc", 0.1882, 0.0008, 0.8914], ["O", 0.5132, 0.7274, 0.9424], ["O", 0.1278, 0.6238, 0.9793], ["O", 0.8677, 0.3794, 0.9847], ["O", 0.6228, 0.6139, 0.4775], ["Ti", 0.6891, 0.9079, 0.8551], ["Ti", 0.3052, 0.3067, 0.5675], ["O", 0.9974, 0.4284, 0.7061], ["O", 0.8265, 0.5724, 0.6677], ["O", 0.987, 0.6798, 0.5675], ["O", 0.1052, 0.3543, 0.8618], ["Ti", 0.9744, 0.2678, 0.8398], ["Sc", 0.918, 0.774, 0.888], ["Sc", 0.7726, 0.0725, 0.7316], ["Sc", 0.4349, 0.3954, 0.9074], ["Sc", 0.3533, 0.6586, 0.7141], ["Sc", 0.993, 0.9824, 0.8167], ["Ti", 0.8869, 0.5907, 0.6053], ["O", 0.9666, 0.7764, 0.9502], ["O", 0.3693, 0.8748, 0.9839], ["O", 0.888, 0.3828, 0.8002], ["Sc", 0.1491, 0.6064, 0.5454], ["O", 0.3339, 0.4388, 0.8493], ["O", 0.6261, 0.4269, 0.8008], ["O", 0.5644, 0.8469, 0.5971], ["O", 0.9696, 0.927, 0.4984], ["O", 0.1173, 0.1164, 0.4769], ["Sc", 0.5558, 0.8429, 0.7646], ["O", 0.4662, 0.0146, 0.7947], ["O", 0.0747, 0.629, 0.7687], ["O", 0.2714, 0.6825, 0.8473], ["O", 0.7987, 0.5996, 0.8684], ["O", 0.2868, 0.6967, 0.6004], ["Sc", 0.9229, 0.8568, 0.5553], ["Sc", 0.5332, 0.2499, 0.6304], ["Sc", 0.0459, 0.0921, 0.6035], ["O", 0.0634, 0.6089, 0.6547], ["O", 0.6592, 0.1914, 0.7656], ["O", 0.3685, 0.9352, 0.8861], ["Sc", 0.6577, 0.9058, 0.655], ["O", 0.0093, 0.1674, 0.7901], ["Ti", 0.0417, 0.2822, 0.7361], ["O", 0.3449, 0.5262, 0.7579], ["O", 0.7453, 0.5602, 0.5725], ["O", 0.4775, 0.3174, 0.9619], ["O", 0.5197, 0.0222, 0.5115], ["Ti", 0.8369, 0.8012, 0.7547], ["O", 0.0647, 0.5025, 0.5036], ["O", 0.7464, 0.7795, 0.5171], ["O", 0.7098, 0.2933, 0.6244], ["O", 0.7055, 0.5457, 0.9569], ["O", 0.798, 0.0229, 0.666], ["O", 0.8643, 0.2392, 0.7224], ["Ti", 0.1231, 0.7287, 0.8162], ["O", 0.7854, 0.776, 0.6088], ["Ti", 0.2998, 0.9659, 0.7757], ["O", 0.8779, 0.3782, 0.4726], ["Ti", 0.7877, 0.1293, 0.6164], ["O", 0.6062, 0.0419, 0.8725], ["Sc", 0.6607, 0.603, 0.7084], ["O", 0.586, 0.0001, 0.7122], ["O", 0.2983, 0.0562, 0.7265], ["Sc", 0.4786, 0.0029, 0.5749], ["O", 0.397, 0.2773, 0.7758], ["O", 0.2702, 0.2712, 0.5103], ["O", 0.2023, 0.0293, 0.9551], ["O", 0.526, 0.5625, 0.8784], ["O", 0.2899, 0.4965, 0.6707], ["Sc", 0.0778, 0.9107, 0.7109], ["Sc", 0.2771, 0.1258, 0.6581], ["O", 0.4049, 0.2195, 0.8754], ["Ti", 0.4452, 0.0648, 0.8573], ["O", 0.8024, 0.0178, 0.9518], ["Sc", 0.4885, 0.1432, 0.7423], ["O", 0.8199, 0.6229, 0.7549], ["O", 0.4912, 0.6249, 0.6665], ["O", 0.4682, 0.4523, 0.5023], ["O", 0.9863, 0.1936, 0.9535], ["O", 0.1606, 0.3454, 0.7719], ["O", 0.3705, 0.8749, 0.4728], ["O", 0.0415, 0.6218, 0.8591], ["Ti", 0.6684, 0.6305, 0.9064], ["O", 0.5438, 0.6526, 0.7582], ["Sc", 0.3066, 0.3693, 0.7258], ["O", 0.4016, 0.1747, 0.5908], ["Ti", 0.2194, 0.8396, 0.6233], ["Ti", 0.8957, 0.1084, 0.9117], ["O", 0.259, 0.0755, 0.828]]}, "definitions": "The barrier for holes is the channel's valence edge less the insulator's, and that for electrons is the insulator's conduction edge less the channel's. By our own rule, the glass's valence edge passes over one filled level for every 20 anions, which in oxides usually puts it 0.2 to 0.7 eV under the highest, and with nitrogen can put it further. Its conduction edge passes over up to as many empty levels that are spread over fewer than ten atoms.", "run_times": ["r²SCAN and HSE06 on the channel's crystal in our DFT code (8 atoms): 26 s on 16 vCPUs (Intel Xeon).", "melt, quench and vibrations of the glass with PET-MAD, 6 runs (108 atoms): 1,281 to 2,616 s each on 4 vCPUs (AMD EPYC, Intel Xeon).", "r²SCAN relaxation of the glass in our DFT code, 6 runs (108 atoms): 129 to 663 s each on 16 vCPUs (AMD EPYC, Intel Xeon).", "levels of the glass in our DFT code, once with HSE06 and twice with dielectric-dependent PBE0, 6 runs (108 atoms): 391 to 522 s each on 16 vCPUs (AMD EPYC, Intel Xeon).", "melt and quench of the insulator on the channel with PET-MAD, 10 runs (220 atoms): 527 to 1,508 s each on 16 vCPUs (AMD EPYC, Intel Xeon).", "r²SCAN relaxation of the stack in our DFT code, 10 runs (220 atoms): 136 to 450 s each on 16 vCPUs (AMD EPYC, Intel Xeon)."]}